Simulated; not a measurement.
{"formula": "WSe2", "space_group": "P6_3/mmc", "property": "the optical frequencies, with the atoms that move in each", "method": {"name": "lattice dynamics at Γ, starting from the crystal as relaxed in AM05", "program": "VASP 6.6.1", "run_in": "AM05", "as_run": ["VASP calculated the vibrations at Γ from displacements in AM05, for the relaxed crystal."], "in_general": "The harmonic frequencies at the zone centre of the primitive cell are calculated in the ground state's own method and magnetic order, for a metal or an insulator. They leave out the longitudinal shift, anharmonicity and the rest of the zone, so they can't show that a crystal is stable. Against 15 or more crystals' measurements, r²SCAN's and HSE06's highest frequency was typically 2 or 3% off, more if soft. Our DFT code gives the force constants, or VASP the forces on displaced atoms, from which our own scripts take them. The scripts impose the crystal's symmetry and the acoustic sum rule, and find the modes."}, "notes": ["VASP calculated the vibrations at Γ from displacements in AM05, for the relaxed crystal."], "caution": "Some of these results are doubtful; see the notes after them.", "structure": {"cell": {"a": 3.266, "c": 20.536}, "sites": [["W", "2c", "1/3", "2/3", 0.25], ["Se", "4f", "1/3", "2/3", 0.6686]], "relaxed_in": "AM05", "starting_structure": "a measured one from the Crystallography Open Database"}, "values": {"lowest_optical_vibration_at_Γ_in_cm⁻¹": -3, "highest_vibration_at_Γ_without_the_longitudinal_shift_in_cm⁻¹": 311}, "notes_on_the_results": {"notes": ["Optical vibrations at Γ in cm⁻¹, each with the element that has the largest share of its kinetic energy: 3i (54% W), 1 (×2, 54% W), 174 (×2, 100% Se), 174 (×2, 100% Se), 248 (×2, 54% Se), 248 (×2, 54% Se), 249 (100% Se), 249 (100% Se), 310 (54% Se), 311 (54% Se). In a polar crystal these are the transverse frequencies.", "The lowest frequency is too near zero to tell whether the crystal would distort, since for such a vibration a real one under 20 cm⁻¹ can't be told from an imaginary one.", "With an imaginary vibration, no element's frequency in step with its copies is given, nor the root mean square of all."], "on_the_method": {"caveats": ["The lowest frequency is too near zero to tell whether the crystal would distort, since for such a vibration a real one under 20 cm⁻¹ can't be told from an imaginary one.", "Its layers, chains or molecules are all but unbound in this functional, so its volume probably depends on where the relaxation stopped."]}}, "run_times": {"this_calculation": ["VASP, AM05 forces in one displaced cell for Γ phonons, 4 runs (6 atoms, 128 k-points): 55 to 94 s each on 16 vCPUs, summing to 4.6 min."]}}